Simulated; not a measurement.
{"formula": "KZr2(PO4)3", "space_group": "R-3c", "property": "lattice thermal conductivity", "of": {"temperature_K": 600}, "method": {"name": "the phonons' Boltzmann equation with three-phonon, four-phonon and isotope scattering, and wave-like tunnelling between branches, on forces from r²SCAN", "program": "The DFT code, phono3py 4.13 and FourPhonon 1.3, with our own scripts for the force constants", "known_error": "In our tests near 300 K, some in PBEsol, crystals that were too anharmonic for this method or had imaginary modes came out at 0.3 to 4 times the measured value."}, "notes": ["An element's sites are numbered in the order in which the structure lists them.", "Wavevectors q are in the reciprocal axes of the conventional cell.", "The remaining notes are on the crystal's structure and ground state.", "The gap in r²SCAN is typically 20 to 30% too narrow, by our tests."], "caution": "Some of these results are doubtful; see the notes after them.", "values": {"conductivity_W_per_m_K": null}, "structure": {"cell": {"a": 8.78, "c": 23.976}, "sites": [["K", "6b", 0, 0, 0], ["Zr", "12c", 0, 0, 0.1492], ["P", "18e", 0.2872, 0, 0.25], ["O", "36f", 0.0256, 0.1987, 0.9045], ["O", "36f", 0.0413, 0.2098, 0.1988]], "relaxed_in": "r²SCAN", "starting_structure": "a measured one from the Crystallography Open Database"}, "ground_state": {"method": "r²SCAN", "program": "dft", "energy_above_hull_meV_per_atom": 0, "magnetic_order": "none"}, "notes_on_the_results": {"notes": ["The conductivity isn't settled, since the calculation gives its phonons a mean width of 15.1% of their frequencies, counting none as over 100%, which is too wide for the method, whose limit is 8%. That width may be the method's error, since the crystal has stiff bonds, with phonons up to 1225 cm⁻¹, and where such bonds swing, as in a molecular ion, this method can overstate four-phonon scattering. Without four-phonon scattering, whose calculated rates are unsure once they are so high, the mean width would be 6.3%. The fitted force constants give no imaginary phonon.", "The solution itself came to 1.06 W/(m K), as a mean over directions. That and the figures below may be far off, and count as no values. In our tests, crystals that were too anharmonic mostly came out at 0.4 to 0.9 times their measured conductivities, but CuI at 4 times. The force constants were fitted to the forces in 40 randomly displaced supercells, with Born charges found by perturbation theory with r²SCAN.", "By direction, the solution came to 1.09 W/(m K) in the plane of a and b, and 1.01 along c.", "The heat capacity is 2.42 MJ/(m³ K). In displacements as large as classical thermal motion's, the cubic forces are 18% of the harmonic ones. The strongest bonds set that figure, which says little of a loosely held atom. Over all the modes, most of which carry little heat, the phonons' widths are on average 15.1% of their frequencies, and would be 6.3% without four-phonon scattering. Four-phonon collisions make 42% of the scattering of those that carry the heat.", "Half of the heat is carried by phonons below 131 cm⁻¹, and nine tenths below 383, in a spectrum that reaches 1225 and whose widest gap runs from 652 to 1008. Half is carried by free paths of over 0.49 nm, in modes that hold 6.2% of the heat capacity. Half is carried by phonons that are faster than 2.0 km/s, and half by those that live longer than 0.26 ps. These medians follow whichever modes still carry the heat, so more scattering can raise them.", "By frequency, in steps of 100 cm⁻¹ from zero, the shares of the heat are 37, 29, 14, 12, 2 and 3%, with 3% above 600. By branch, counted from the lowest at each wavevector, the first 6 carry 5, 15, 2, 2, 4 and 2%, and the other 102 together 70%.", "These are the 8 modes with the largest shares of the heat on this mesh of 225 wavevectors, each with its number of equivalent wavevectors, its frequency, speed and lifetime, and their joint share: branch 2 at q = (0, 1/5, 1/3), ×6, 35 cm⁻¹, 3.8 km/s, 3.0 ps, 6.5%; branch 2 at q = (1/5, 0, 0), ×6, 38 cm⁻¹, 4.0 km/s, 1.1 ps, 3.4%; branch 2 at q = (1/5, 0, 1/3), ×6, 39 cm⁻¹, 3.0 km/s, 1.6 ps, 2.2%; branch 1 at q = (1/5, 0, 0), ×6, 31 cm⁻¹, 3.5 km/s, 0.85 ps, 1.9%; branch 1 at q = (1/5, 0, 1/3), ×6, 39 cm⁻¹, 4.2 km/s, 0.37 ps, 1.0%; branch 2 at q = (0, 0, 1/3), ×2, 21 cm⁻¹, 4.3 km/s, 1.7 ps, 0.9%; branch 1 at q = (0, 0, 1/3), ×2, 21 cm⁻¹, 4.3 km/s, 1.7 ps, 0.9%; branch 3 at q = (0, 0, 1/3), ×2, 33 cm⁻¹, 7.0 km/s, 0.57 ps, 0.8%. The modes nearest Γ also stand for the longer waves that the mesh misses, so their shares, and those of the lowest frequencies, depend on the mesh. The four-phonon rates are sampled at random, so the lifetime and share of a mode that is scattered mostly that way can be far off.", "It would be 31% higher without four-phonon scattering, the same with one isotope of each element, and the same by relaxation times. Tunnelling between modes gives 77% of it, or 0.82 W/(m K), which is left out of the shares of the heat above. In grains of 100 nm, whose walls scatter every phonon, it is 1.06 W/(m K), or 100% as much. That includes 0.82 W/(m K) of tunnelling, which was calculated again with the walls' scattering added to the modes' widths. Of the heat in those grains, tunnelling aside, half is carried below 135 cm⁻¹ and nine tenths below 385, and the lowest three branches carry 20%. With tunnelling, the conductivity within such a grain is 1.08 W/(m K) along a, 1.08 along b and 1.01 along c. Tunnelling isn't calculated again for the mean values without four-phonon scattering and with one isotope of each element, but is held at 0.82 W/(m K).", "By the fitted force constants, the lowest optical mode at Γ is 52 cm⁻¹, moving the atoms mostly perpendicular to c, with 98% of its kinetic energy on O (70% on O1 and 28% on O2); and the lowest mode of the waves that double the cell, at q = (0, 1/2, 1), is 34 cm⁻¹, moving the atoms mostly perpendicular to c, with 61% of its kinetic energy on K and 34% on O (24% on O2 and 10% on O1). Under 40 cm⁻¹ the fit can be off by tens of cm⁻¹, and can hide a weak instability. A mode can be low because its atoms are heavy, so these shares needn't show which atom is held most loosely.", "At 600 K its phonons are strongly damped. Heat then also shifts their frequencies, which is left out, and can change the value by a third or more. The widths and the four-phonon share may be too high, and the conductivity too low, since the crystal has stiff bonds, with phonons up to 1225 cm⁻¹, and where such bonds swing, as in a molecular ion, this method can overstate four-phonon scattering.", "A separate calculation of its harmonic spectrum, by frozen waves, found no imaginary mode at its own wavevectors."]}, "run_times": {"this_property": ["Drawing of randomly displaced supercells: 2 s on 4 vCPUs (AMD EPYC).", "r²SCAN single point, 44 runs: from 9 s (108 atoms, 2 k-points) to 36 s (180 atoms, 4 k-points) on 16 vCPUs, summing to 14 min.", "r²SCAN DFPT permittivity and Born charges with their ground state (36 atoms, 25 k-points, further k-points of its own for the field's response): 20 s on 16 vCPUs (AMD EPYC).", "phono3py and FourPhonon, phonon Boltzmann transport with three-phonon scattering and randomly sampled four-phonon processes, after a fit of force constants to given forces (36 atoms, 225 three-phonon q-points): 9.6 min on 16 vCPUs (Intel Xeon).", "Together these used 6.5 vCPU-hours."]}}